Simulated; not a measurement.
{"formula": "Ti2Ta5", "space_group": "I4/mmm", "property": "magnetic moments under pressure", "method": {"name": "r²SCAN, from cells of slightly less and more volume with the shape and atoms relaxed, at 0 K", "program": "dft", "known_error": "In our tests of r²SCAN on three strongly magnetic metals, the net moment's fall with pressure was within 12% of the measured one in two of them, but three times too small in YFe₂, and in 29 crystals whose d ln m/d ln V was 1 or more, another meta-GGA found no magnetic order in half, and typically differed by a factor of two in the rest."}, "notes": ["The values leave out spin–orbit coupling.", "The remaining notes are on the crystal's structure and ground state.", "r²SCAN can give a metal moments that are too large, or that the real one lacks, and can choose the wrong order."], "caution": "The crystal's structure or ground state is in some doubt; see the notes after the results.", "values": {"log_moment_slope_with_log_volume": 3.53, "hydrostatic_bulk_modulus_GPa": 161}, "structure": {"cell": {"a": 3.307, "c": 22.938}, "sites": [["Ti", "4e", 0, 0, 0.2865], ["Ta", "2a", 0, 0, 0], ["Ta", "4e", 0, 0, 0.1428], ["Ta", "4e", 0, 0, 0.4277]], "relaxed_in": "r²SCAN", "starting_structure": "a calculated one from the Alexandria database"}, "ground_state": {"method": "r²SCAN", "program": "dft", "energy_above_hull_meV_per_atom": 51, "magnetic_order": "antiferromagnetic"}, "notes_on_the_results": {"notes": ["With 2% less and more volume (steps of 0.02 in ln V), and the shape and atoms relaxed, in the same magnetic order, the pressure changes by +3.33 and −3.10 GPa, which is a bulk modulus of 161 GPa. Each 1% of volume changes a by 0.33% and c by 0.34%.", "The integral of the spin density's size, which is 0.42 μB per atom, changes by −7.30% when squeezed and by +6.82% when stretched, so d ln m/d ln V is 3.53.", "The remaining notes are on the crystal's structure and ground state.", "In its magnetic order, a distortion strains the crystal by up to 0.5%, which is averaged out in the structure that is given."]}, "run_times": {"this_property": ["r²SCAN relaxation in a fixed cell, 8 runs (14 atoms, 432 k-points, spin-polarised): from 46 s (3 steps) to 2.0 min (4 steps) on 16 vCPUs (Intel Xeon), summing to 11 min."]}}